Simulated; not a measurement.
{"formula": "Mg4Au", "space_group": "I4/m", "property": "electric field gradients and quadrupole couplings", "method": {"name": "r²SCAN", "program": "dft", "known_error": "These runs use's own PAW data, which differ from the ground state's."}, "notes": ["The gradients are for atoms at rest. Vzz is the tensor's principal value of largest size. A coupling is the size of eQVzz/h, for the isotope's tabulated quadrupole moment Q (Stone, IAEA, INDC(NDS)-0833, 2021).", "Spin–orbit coupling is left out, which can move the gradients at and beside Au. In our tests it moved some heavy elements' by next to nothing, and Bi's in Bi₂Se₃ by over half."], "caution": "Some of these results are doubtful; see the notes after them.", "structure": {"cell": {"a": 7.7, "c": 3.422}, "sites": [["Mg", "8h", 0.2232, 0.419, 0], ["Au", "2a", 0, 0, 0]], "relaxed_in": "r²SCAN", "starting_structure": "a calculated one from the Alexandria database"}, "values": {"sites": {"Mg": {"Vzz_1e21_V_per_m2": 0.62, "asymmetry": 0.42, "isotope": "25Mg", "quadrupole_coupling_size_MHz": 2.97, "highest_NQR_line_MHz": 0.863}, "Au": {"Vzz_1e21_V_per_m2": 3.64, "asymmetry": 0.0, "Vzz_axis": "along c", "isotope": "197Au", "quadrupole_coupling_size_MHz": 48.1, "highest_NQR_line_MHz": 24.1}}}, "ground_state": {"method": "r²SCAN", "program": "dft", "energy_above_hull_meV_per_atom": 87, "magnetic_order": "none"}, "notes_on_the_results": {"notes": ["By Löwdin's projections in the DFT code, Au's d orbitals hold 9.83 electrons, and dxy + dx²−y² − (dxz + dyz)/2 − dz² is 0.00, with z along the axis of Vzz. These counts move charge from anions to cations, so they compare only between sites with like neighbours, and to about 0.03 electron. A positive imbalance makes Vzz more positive, but uneven p orbitals, which aren't counted, often outweigh it.", "The gradient at Au is less sure than the known error says. Those of linear gold(I) were 11 to 38% too small, and those of square-planar gold(III) up to 1.9 mm/s off, most of all where the measured one is near zero.", "At Mg, a coarser mesh of k-points may change the gradient by up to a quarter, or by 0.04 × 10²¹ V/m² where it is small."]}, "run_times": {"this_property": ["r²SCAN single point with electric field gradients (5 atoms, 3,993 k-points): 33 s on 4 vCPUs (Intel Xeon).", "r²SCAN single point with electric field gradients on a coarser k-mesh as a check (5 atoms, 2,187 k-points): 29 s on 4 vCPUs (Intel Xeon).", "r²SCAN single point (5 atoms, 1,029 k-points): 23 s on 4 vCPUs (Intel Xeon).", "Together these used 5.7 vCPU-minutes."]}}